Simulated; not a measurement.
{"title": "Selective deposition: Mo(MeCp)(CO)₂(NO) [dicarbonyl(methylcyclopentadienyl)(nitrosyl)molybdenum] on a layer of the inhibitor aniline on bare W(110)", "layer": {"each_molecule_binds_by": "aniline → C₆H₆N* + ½ H₂", "molecules_in_the_full_cell": 4, "molecules_per_nm2": 2.7, "note": "The layer is taken as given here, whether or not it would form and last at a process's temperature."}, "notation": "A star marks what is bound to the surface, and an inhibitor's group is written as its formula in square brackets.", "series": [{"series": "Selective deposition: Mo(MeCp)(CO)₂(NO) [dicarbonyl(methylcyclopentadienyl)(nitrosyl)molybdenum] on a layer of aniline on each surface", "what_changes": "the surface"}, {"series": "Selective deposition: each precursor on a layer of aniline on bare W(110)", "what_changes": "the precursor"}, {"series": "Selective deposition: Mo(MeCp)(CO)₂(NO) [dicarbonyl(methylcyclopentadienyl)(nitrosyl)molybdenum] on a layer of each inhibitor on bare W(110)", "what_changes": "the inhibitor"}], "method": {"slab": "The slab was cut from the bulk crystal, with 4 atomic layers. The lowest 2 are held at the bulk's places. Its pattern was then repeated in a wider cell. Learned potentials proposed the layer's packing. For this record DFT relaxed all but the 42 held atoms of the slab's 136 (W₈₄C₂₄H₂₄N₄), in a periodic cell of 12.94 by 12.94 Å at 118° (1.48 nm²) that is 30 Å high. Those atoms and that height are the full layer's.", "dft": "Plane-wave PAW DFT, with a cutoff of 540 eV (around which the plane waves fade out), a 2×2 mesh of k-points shifted from Γ by 0.5 and 0.5 of a step, Gaussian smearing of 0.2 eV and a dipole correction. Each gas is one molecule in a box, at the same cutoff. Structures were converged on r²SCAN+rVV10's own forces, to 0.05 eV/Å, or at worst 0.1, unless a doubt says otherwise, by our optimiser, in which a learned potential only chooses the next point. Each energy is then a single point with a search for lower electronic states, magnetic ones included. The values in optB88-vdW and rev-vdW-DF2 are such single points on r²SCAN+rVV10's structures, and not those methods' own minima or saddles.", "search": "The structures were proposed by the potential PET-MAD (PET-MAD-S 1.6, learned from r²SCAN without spin), with D3(BJ) added. For binding, the whole precursor was dropped on the layer from up to 32 starts, and the lowest were briefly annealed with the layer. A reaction's own start counts as bound too, unless the potential's way in to it has a hump that would hinder it. A lower start behind such a hump is noted, or listed as a reaction if it binds by over 1.8 eV. Each search's energies count from the lowest, in DFT, of a few forms of the layer alone, among them any lower one that it had itself made. These reactions were searched, unless a note says otherwise: the sort that is fastest on the clean face and up to two others, at the roomiest places that the layer leaves, and the likeliest of a few sorts of attack on the inhibitor. For each, the precursor was lowered into the layer from up to 32 starts, held with its bonds half made, and annealed. The lowest structures were climbed to saddles, or scanned along those bonds. Where the top was low, the precursor was also drawn back out by stages, to look for a higher point on its way in. DFT then converged the best path's top and its products, but didn't follow the path between them. A saddle has a negative curvature in DFT along the reacting bonds, and may have soft unstable motions besides. Where none was reached, the top is a structure that springs held, without the springs' energy, which can lie above or below the true saddle. Where the way in has a top too, the values are for the one whose free energy at 500 K is estimated to be higher, and each rate takes whichever is higher by its own method and temperature. On one way in or more, any CO or NO that lay side-on on its own metal, clear of the surface, was straightened and relaxed again. A second learned potential also annealed some of the best structures, and its structure is used where DFT found that clearly lower. A lower pose or path, or another reaction altogether, may exist.", "states": "All of these are r²SCAN+rVV10's, unless a key names another method. An atom's number is its place in the cell, and a bonded neighbour is any atom within about 1.3 times the sum of the covalent radii, which at a saddle can be a mere contact. Energies count from the surface before the step, with any arriving gas far away. The dipole is the whole cell's, and is positive where its positive end is on top. The room above a site is the mean distance to the inhibitors' nearest heavy atom from points 1.5, 3 and 4.5 Å above it, each counted up to 6 Å. Positions are those of the precursor and the atoms that hold it, with the vacuum along +z.", "rates": "Rates are by transition-state theory, from each named method's energies on r²SCAN+rVV10's structures, with a value for each temperature. The spread is the range of the methods' logarithms. rev-vdW-DF2 and optB88-vdW are close kin, so their agreement shows little. Gases are ideal, with their translation, rigid rotation, symmetry number and spin. Estimated vibrations come from a rule of ours, which turns a gas's rigid motions into soft vibrations and is fitted to calculated ones, so their prefactors are only typical ones. On 919 calculated states, most of them outside that fit, it misses the free energy's thermal part by 12% on average (about 13-fold in a rate at 280 °C), and by far more with bulky ligands, so it's shifted to match a like calculated state where there is one. For a bulky precursor that is bonded or reacting on an insulator's layer, that shift instead comes from fits of ours to how tightly its structure is held, made on about 4,000 calculated states. With each face left out in turn, they miss those states' thermal part by 5% on average (about threefold in a rate at 250 °C). They're less sure in the most crowded states, and at a top that is no saddle. On a conductor's layer the same fits are used, and are less sure, since they were made on insulators. They're corrected there by half of their mean miss on the clean face, for that precursor or else for others. Every site is taken to cover 0.2 nm², to match the calculated one, to ignore its neighbours and to trap each molecule that strikes it while it's empty. Desorption follows from that by detailed balance. “At once” marks a constant over kT/h, about 10¹³ s⁻¹, where this theory fails and no spread is given. A reaction's rate is how fast an unreacted site is converted for good, if that were its only reaction. A product can fall back until its by-product leaves, or until a further step uses it up, which is assumed to take a second. Only the time that a site spends unreacted is counted, so a rate can exceed that step's. A reaction with no barrier, whose product lies below the bound molecule, is taken straight from the gas, with no wait as that molecule, so its rate is an upper limit. The rate includes the wait for a molecule, so it can't exceed the collisions, and methods that all reach that limit may still differ on the barrier. Tunnelling, other conformers and a weakly bound molecule's free gliding are left out, so the spread isn't the whole error. These are single steps on an ideal face, and not rates of growth."}, "known_errors": ["This method's transition states missed our check against measurements: r²SCAN+rVV10 put 18 of 19, mostly of small molecules on silicon and metals, lower against the gas than experiments do, and was off by 0.38 eV on average (76% of their mean size, or 3.7 decades in a rate at 250 °C), and rev-vdW-DF2 by 0.30 eV (59%). A second check judged r²SCAN+rVV10's mean errors by pass marks that we fixed beforehand. Its measurements are mostly of small molecules, and its desorptions mostly of weakly bound ones, near 200 K. The 55 free-energy barriers to desorption from metals were 22% off, mostly too high, which passes, but is no better than guessing one value for all (rev-vdW-DF2 was 30% off, mostly too low, and misses). Without Au and Ag r²SCAN+rVV10's error is 32%, which would miss. The 31 on bare oxides and graphite were 18% off, which passes (rev-vdW-DF2 was 29% off, and misses). The 20 prefactors of desorption were 1.5 decades off, mostly too high, which only just passes, but is no better than guessing one value for all. The 16 free-energy barriers to a first reaction on metals were 26% off, mostly too low, which misses (rev-vdW-DF2 was 26% off, mostly too low, and misses). The 14 free-energy barriers to a layer's decomposition on metals were 51% off, mostly too high, which misses, and is no better than guessing one value for all (rev-vdW-DF2 was 50% off, and misses). The worst was four times too high, in a perfect layer that left its fragments no free site, and 3 more layers gave no value. The 10 chances that a precursor reacts at a collision were 4.2 decades off, too high in 8, which misses, and is no better than guessing one value for all (rev-vdW-DF2 was 4.0 decades off, too high in 8, and misses). About half of those references are our estimates from the dose that saturates a face, whereas the calculation is for its best site. The 12 chances that H₂ or CH₄ reacts at a collision with a metal were 1.6 decades off, too high in 12, which passes (rev-vdW-DF2 was 1.0 decades off, too high in 10, and passes). The 43 full layers' densities were 27% off, which misses. On metals the outcome was right for 42 of 43 molecules that react on heating, and 18 of 27 that leave whole, which misses. Another 5 of its slowest cases hadn't ended. No rate was checked for a precursor of Mo, Ru or Hf, on a native oxide, or for any precursor on a layer.", "The layer is one packing in a small periodic cell, on an ideal slab, and a missing molecule repeats in every cell. A real layer has a range of gaps, and boundaries and dirt, and can spread aside to make room. A co-reactant can also change it, as by hydrolysing a silane's remaining ligands. So these numbers don't say whether a real film grows. No barrier in a layer has been checked against a measurement.", "Forty cases on layers were searched again, from another seed and with twice the effort. In r²SCAN+rVV10, 76 bound states moved by 0.06 eV on average (5% of the binding), and three were lower by 0.2 to 0.9 eV. 126 reactions' tops moved by 0.15 eV (13% of their mean distance from the gas's level): 12 were lower by 0.2 to 1.3 eV, and 14 higher by 0.2 to 1.0. So the fastest rate at 250 °C moved over a hundredfold on 17 of 75 faces. Both searches share their potentials and their rules for sites, and can miss the same path.", "Outside the rates, energies are electronic ones, extrapolated to no smearing, with no zero-point, thermal or entropy terms and no spin–orbit coupling. They hold for this slab and coverage, and the slab's size wasn't varied for this case.", "These are calculated steps on ideal slabs, and no forecast of whether or where a film grows, even where the methods agree. A rule that we built on such steps called 22 of 50 published cases of selective deposition rightly (44%), where always saying “no selectivity” gets 25."], "on_the_full_layer": {"the_layer_alone": {"room_above_the_roomiest_site_Å": 2.6, "work_function_eV": 3.13, "dipole_e_Å": 1.58}, "binding": {"value": {"quantity": "adsorption energy of the whole precursor, which is negative where it binds", "eV": {"r²SCAN+rVV10": -0.89, "optB88-vdW": -0.98, "rev-vdW-DF2": -0.75}, "agreement": "The slab's 3 methods with dispersion agree on the sign, and span 0.23 eV, or 26% of r²SCAN+rVV10's value."}, "held_by": "no bond or hydrogen bond, going by distances", "shortest_distances_Å": {"its H to an inhibitor's C": 2.58}, "height_of_its_Mo_above_the_undisturbed_layer's_highest_heavy_atom_Å": 1.2, "bader_charge_of_the_bound_molecule_e": -0.04}, "reactions": [{"sort": "scission of its N–O bond", "equation": "Mo(MeCp)(CO)₂(NO) → O* + C₈H₇MoNO₂*"}], "not_searched": ["No further reaction was searched, since in the learned potential the precursor reacts freely with the face itself."], "rates": {"celsius": [150, 250, 350], "gas_pressure_Pa": 10, "log10_collisions_with_a_site_per_second": [4.2, 4.2, 4.1], "the_whole_molecule": {"vibrations": "estimated", "entropy_of_adsorption_J_per_mol_K_at_250_C_and_1_bar": -191, "desorption": {"log10_prefactor_per_second_at_250_C": 17.9, "arrhenius_activation_energy_eV_at_250_C": {"r²SCAN+rVV10": 0.78, "rev-vdW-DF2": 0.64, "optB88-vdW": 0.86}, "log10_rate_constant_per_second": {"r²SCAN+rVV10": [8.6, 10.4, 11.6], "rev-vdW-DF2": [10.2, 11.7, 12.7], "optB88-vdW": [7.6, 9.6, 10.9], "spread": [2.6, 2.1, 1.8]}}, "log10_share_of_sites_taken_if_it_did_not_react": {"r²SCAN+rVV10": [-4.4, -6.3, -7.5], "rev-vdW-DF2": [-6.0, -7.6, -8.6], "optB88-vdW": [-3.4, -5.4, -6.8], "spread": [2.6, 2.2, 1.8]}}, "reactions": [{"equation": "Mo(MeCp)(CO)₂(NO) → O* + C₈H₇MoNO₂*"}]}}, "on_the_layer_with_one_molecule_missing": {"the_layer_alone": {"room_above_the_roomiest_site_Å": 4.0, "work_function_eV": 3.25, "dipole_e_Å": 1.47}, "binding": {"value": {"quantity": "adsorption energy of the whole precursor, which is negative where it binds", "eV": {"r²SCAN+rVV10": -1.2, "optB88-vdW": -1.17, "rev-vdW-DF2": -0.91}, "agreement": "The slab's 3 methods with dispersion agree on the sign, and span 0.29 eV, or 24% of r²SCAN+rVV10's value."}, "held_by": "bonding of its O to the face's W, hydrogen bonding of its N to an inhibitor's H and hydrogen bonding of its O to an inhibitor's H", "shortest_distances_Å": {"its N to an inhibitor's H": 1.87, "its O to the face's W": 1.95}, "height_of_its_Mo_above_the_undisturbed_layer's_highest_heavy_atom_Å": 1.7, "bader_charge_of_the_bound_molecule_e": -1.27}, "reactions": [{"sort": "scission of its N–O bond", "equation": "Mo(MeCp)(CO)₂(NO) → O* + C₈H₇MoNO₂*", "outcome": "No barrier to the change of bonds was calculated, since in the learned potential this path's top lay over 0.4 eV under the gas, and the precursor didn't stay whole at its start.", "values": [{"quantity": "reaction energy with all the products on the surface, from the layer and the gas apart", "eV": {"r²SCAN+rVV10": -7.63, "optB88-vdW": -6.68, "rev-vdW-DF2": -6.78}, "agreement": "The slab's 3 methods with dispersion agree on the sign, and span 0.95 eV, or 12% of r²SCAN+rVV10's value."}], "states": [{"state": "the products on the surface", "energy_eV": -7.63, "lengths_Å": {"N142–O143": 2.42, "N142–W78": 2.37, "O143–W78": 2.03}, "height_of_its_Mo_above_the_undisturbed_layer's_highest_heavy_atom_Å": 0.0, "bonded_neighbours_Å": {"W78": "O143 2.03, N142 2.37, C140 2.50, 10 W at 2.69 to 3.23, Mo124 3.14", "N142": "W82 1.94, W66 2.03, W78 2.37, Mo124 2.02", "O143": "W83 1.97, W78 2.03, W66 2.26"}, "bader_charges_e": {"W78": 0.69, "N142": -1.39, "O143": -1.14}, "work_function_eV": 3.2, "dipole_e_Å": 1.52}], "positions_Å": {"the products on the surface": "W66 -0.64 8.28 12.85; W73 -5.42 3.28 12.71; W74 -5.62 6.04 12.82; W76 -2.66 1.66 12.74; W77 -2.91 4.30 12.55; W78 -3.12 7.03 12.77; W81 -0.17 2.76 12.69; W82 -0.42 5.48 12.57; W83 -3.26 9.87 12.66; Mo124 -2.00 5.20 15.06; C125 -2.13 6.43 17.13; C126 -2.51 5.09 17.46; C127 -3.82 4.66 18.01; C128 -1.41 4.25 17.19; C129 -0.33 5.06 16.74; C130 -0.78 6.41 16.72; H131 -2.76 7.30 17.20; H132 -4.08 3.66 17.66; H133 -4.62 5.33 17.71; H134 -3.77 4.64 19.10; H135 -1.40 3.18 17.30; H136 0.69 4.73 16.59; H137 -0.20 7.26 16.40; C138 -2.13 3.25 14.28; O139 -2.60 2.19 14.87; C140 -4.17 5.14 14.02; O141 -4.02 4.93 15.31; N142 -1.10 6.64 13.96; O143 -2.57 8.57 13.98"}}, {"sort": "the reaction of a pose as DFT relaxed it", "equation": "Mo(MeCp)(CO)₂(NO) → its products* (Mo–C parted)", "outcome": "A pose that the learned potential had reached from the gas, with springs keeping the precursor whole, reacted as DFT relaxed it. No barrier before that pose was searched for.", "values": [{"quantity": "reaction energy with all the products on the surface, from the layer and the gas apart", "eV": {"r²SCAN+rVV10": -4.35, "optB88-vdW": -3.62, "rev-vdW-DF2": -3.65}, "agreement": "The slab's 3 methods with dispersion agree on the sign, and span 0.73 eV, or 17% of r²SCAN+rVV10's value."}], "states": [{"state": "the products on the surface", "energy_eV": -4.35, "height_of_its_Mo_above_the_undisturbed_layer's_highest_heavy_atom_Å": -0.1, "bonded_neighbours_Å": {"Mo124": "C140 1.93, C125 2.41, C128 2.43, C129 2.43, C126 2.43, C130 2.44, N142 1.97, W82 2.72, W78 2.98, W77 3.15, W66 3.21"}, "bader_charges_e": {"Mo124": 1.1}, "work_function_eV": 3.42, "dipole_e_Å": 1.33}]}], "not_searched": ["No further reaction was searched, since in the learned potential the precursor reacts freely with the face itself."], "rates": {"celsius": [150, 250, 350], "gas_pressure_Pa": 10, "log10_collisions_with_a_site_per_second": [4.2, 4.2, 4.1], "the_whole_molecule": {"vibrations": "estimated", "entropy_of_adsorption_J_per_mol_K_at_250_C_and_1_bar": -219, "desorption": {"log10_prefactor_per_second_at_250_C": 19.4, "arrhenius_activation_energy_eV_at_250_C": {"r²SCAN+rVV10": 1.16, "rev-vdW-DF2": 0.87, "optB88-vdW": 1.13}, "log10_rate_constant_per_second": {"r²SCAN+rVV10": [5.5, 8.2, 10.0], "rev-vdW-DF2": [9.0, 11.0, 12.3], "optB88-vdW": [5.9, 8.5, 10.2], "spread": [3.5, 2.8, 2.3]}}, "log10_share_of_sites_taken_if_it_did_not_react": {"r²SCAN+rVV10": [-1.3, -4.0, -5.9], "rev-vdW-DF2": [-4.8, -6.8, -8.2], "optB88-vdW": [-1.7, -4.3, -6.1], "spread": [3.5, 2.8, 2.3]}}, "reactions": [{"equation": "Mo(MeCp)(CO)₂(NO) → O* + C₈H₇MoNO₂*", "note": "No barrier was found on the path to its product, so its rate is an upper limit.", "vibrations": "estimated", "log10_chance_that_a_colliding_molecule_reacts_before_it_leaves": {"r²SCAN+rVV10": [0.0, 0.0, 0.0], "rev-vdW-DF2": [0.0, 0.0, 0.0], "optB88-vdW": [0.0, 0.0, 0.0], "spread": [0.0, 0.0, 0.0]}, "log10_rate_per_site_per_second_if_it_were_the_only_reaction": {"r²SCAN+rVV10": [4.2, 4.2, 4.1], "rev-vdW-DF2": [4.2, 4.2, 4.1], "optB88-vdW": [4.2, 4.2, 4.1], "spread": [0.0, 0.0, 0.0]}}, {"equation": "Mo(MeCp)(CO)₂(NO) → its products* (Mo–C parted)", "note": "No barrier was found on the path to its product, so its rate is an upper limit.", "vibrations": "estimated", "log10_rate_per_site_per_second_if_it_were_the_only_reaction": {"r²SCAN+rVV10": [4.2, 4.2, 4.1], "rev-vdW-DF2": [4.2, 4.2, 4.1], "optB88-vdW": [4.2, 4.2, 4.1], "spread": [0.0, 0.0, 0.0]}}]}}, "run_times": ["annealing of the layer with the learned potential PET-MAD and D3(BJ), 2 runs (123 to 136 atoms): 211 to 296 s each on 16 vCPUs (AMD EPYC, Intel Xeon).", "search for the precursor's poses on the layer with the learned potential PET-MAD and D3(BJ), 2 runs (143 to 156 atoms): 592 to 598 s each on 16 vCPUs (Intel Xeon).", "search for the precursor's reaction in the layer with the learned potential PET-MAD and D3(BJ), 3 runs (143 to 156 atoms): 2,282 to 2,660 s each on 16 vCPUs (Intel Xeon).", "r²SCAN+rVV10 relaxation of a molecule in the DFT code, with the learned potential PET-MAD choosing the steps (20 atoms): 102 s on 16 vCPUs (Intel Xeon).", "r²SCAN+rVV10 single point of a molecule in the DFT code, with a search for lower electronic states (20 atoms): 65 s on 16 vCPUs (AMD EPYC).", "r²SCAN+rVV10 relaxation, with the learned potential PET-MAD choosing the steps, 10 runs (123 to 156 atoms): 91 to 865 s each on 16 vCPUs (AMD EPYC, Intel Xeon).", "anneals by molecular dynamics, and relaxations with a learned potential, and not DFT, 3 runs (143 to 156 atoms): 154 to 205 s each on one shared H100.", "r²SCAN+rVV10 single point, with a search for lower electronic states, 9 runs (123 to 156 atoms): 907 to 6,091 s each on 16 vCPUs (AMD EPYC, Intel Xeon).", "r²SCAN+rVV10 search for a saddle in the DFT code, with the learned potential PET-MAD choosing the steps, 2 runs (156 atoms): 4,169 to 5,479 s each on 16 vCPUs (Intel Xeon).", "r²SCAN+rVV10 held relaxation, with the learned potential PET-MAD choosing the steps, 2 runs (156 atoms): 438 to 677 s each on 16 vCPUs (AMD EPYC).", "rev-vdW-DF2 single point, with a search for lower electronic states, 9 runs (123 to 156 atoms): 437 to 1,698 s each on 16 vCPUs (AMD EPYC, Intel Xeon).", "optB88-vdW single point, with a search for lower electronic states, 9 runs (123 to 156 atoms): 457 to 2,812 s each on 16 vCPUs (AMD EPYC, Intel Xeon).", "rev-vdW-DF2 single point of a molecule in the DFT code, with a search for lower electronic states (20 atoms): 19 s on 16 vCPUs (AMD EPYC).", "optB88-vdW single point of a molecule in the DFT code, with a search for lower electronic states (20 atoms): 22 s on 16 vCPUs (AMD EPYC)."]}